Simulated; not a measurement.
{"formula": "CsSbS2", "space_group": "P2_1/c", "property": "the gap and the moments in HISS, a hybrid with two range separations", "method": {"name": "a middle-range hybrid, starting from the crystal as relaxed in r²SCAN+rVV10", "program": "dft", "run_in": "HISS", "in_general": "HISS has exact exchange only at middle range (Lucero et al., 2012). Spin–orbit coupling and zero-point motion are left out. Allowing for those, in our tests it usually beat HSE06 in main-group semiconductors above 1.5 eV (tetrahedral ones mostly within 0.3), copper and silver halides, and wide-gap ionic crystals, though there it stays too narrow. Narrower gaps were too wide, and transition-metal oxides' by up to 3 eV. The DFT code gives the levels and the moments, and our own scripts find the band edges among them.", "caveats": ["The authors of HISS fitted its three parameters partly to the band gaps of a small set of solids, and this crystal may have been among them."]}, "notes": ["The DFT code calculated the crystal as relaxed in r²SCAN+rVV10, with no atom moved, in HISS, which has exact exchange only at middle range, on PBE: at most 36%, where two electrons are 0.8 Å apart, and none where they meet or are far apart."], "values": {"band_gap_by_HISS_in_eV": 2.99, "excess_of_the_least_direct_gap_over_the_band_gap_by_HISS_in_eV": 0.12}, "structure": {"cell": {"a": 7.539, "b": 9.802, "c": 7.121, "beta": 102.32}, "sites": [["Cs", "4e", 0.1564, 0.0688, 0.2896], ["Sb", "4e", 0.4059, 0.6675, 0.3617], ["S", "4e", 0.1849, 0.7452, 0.547], ["S", "4e", 0.3174, 0.0655, 0.8019]], "relaxed_in": "r²SCAN+rVV10", "starting_structure": "a measured one from the Crystallography Open Database"}, "notes_on_the_results": {"notes": ["Band gap (HISS): 2.99 eV, indirect, from a point near k = (0.05, 0, 0.34) to a point near k = (0.33, 0, 0). The least direct gap is 3.11 eV, at a point near k = (0.5, 0.25, 0). r²SCAN+rVV10's own gap is 2.15 eV, and its least direct gap is 2.33 eV. Here k is in the reciprocal axes of the conventional cell."]}, "run_times": {"this_calculation": ["HISS single point with band energies (16 atoms, 20 k-points, bands at 10 k-points): 4.0 min on 16 vCPUs (AMD EPYC)."]}}